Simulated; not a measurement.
{"material": "A free film of tetragonal (P4₂/nmc) ZrO2 with (110) faces, 8 layers of cations thick, at its crystal's own lattice, with 2 × (O replaced by 2 F) on each face of the cell", "series": ["A free film of tetragonal (P4₂/nmc) ZrO2 with (110) faces, 8 layers of cations thick, at its crystal's own lattice, with both faces ended alike. What changes is the ending.", "A free film of tetragonal (P4₂/nmc) ZrO2 with (110) faces, at its crystal's own lattice, with 2 × (O replaced by 2 F) on each face of the cell. What changes is the thickness.", "A free film of a compound in the phase tetragonal (P4₂/nmc) with (110) faces, 8 layers of cations thick, at its crystal's own lattice, with 2 × (O replaced by 2 F) on each face of the cell. What changes is the compound.", "A free film of ZrO2 with faces that come from the fluorite cube's {100}, 8 layers of cations thick, at its crystal's own lattice, with 2 × (O replaced by 2 F) on each face of the cell. What changes is the phase and its face."], "method": "Plane-wave PAW DFT in VASP 6.6.1, with static nuclei and a 600 eV cutoff, on a neutral periodic film of Zr16O28F8 with 14 Å of vacuum and a dipole correction. It was cut from the crystal's r²SCAN+rVV10 structure (indexed on a cell of 3.595, 3.595 and 5.204 Å at 90.0°, 90.0° and 90.0°), with a face of 5.084 × 5.204 Å at 90.0°. Energies are on a 2×2 k-mesh that is shifted off Γ. Levels are on a 2×2 one with Γ, which can miss a band's edge, and so are HSE06's energies, as differences from r²SCAN+rVV10's. One-shot HSE06 is HSE06's energy and levels on r²SCAN+rVV10's orbitals, without self-consistency. There is no vibrational energy, substrate or electrode. The learned potential PET-MAD, with an electrostatic term of ours, relaxed 601 arrangements of a face on 1 cut of the crystal, with the inside held, and then 42 whole films. It also relaxed 4 starts made from the forms that like films take at another thickness or strain, in a smaller cell or in a like compound. With steps from PET-MAD, r²SCAN+rVV10 relaxed 5 structures, and this is the lowest that keeps the phase. The others ended +0.00, +0.02, +0.03 and -0.53 eV from it. No larger cell was searched, and no other phase unless this film or a like one fell into it. Every atom was free, with no symmetry. The other functionals' values are single points on that structure and on its crystal's. By our own marks, a film keeps its phase if at most a twentieth of its middle layers' bonds break, as few are new, and as vectors they lie within 0.3 Å of the crystal's on average, and keep 40% of the differences between their lengths. A bond that moves by over 1.2 Å counts as broken. Though it passes these marks, we count 1 of its relaxed structures as having left the phase, since another phase seems to have grown in from a face: in a layer over 4.8 Å deep, a bond is broken for each cation, and the bonds lie over 0.3 Å from the crystal's on average.", "known_errors": ["We have no measured energy for this sort of ending.", "The crystals' ionisation energies in HSE06, one-shot or self-consistent, against 9 from photoemission on oxides and GaN: 7% off on average (our mark is 10%), and 3 are too large in size; the changes between them are 71% off (mark 50%), and 24 of 27 go the right way. This missed our marks.", "A search with twice the effort, from another seed, found a lower form, by over 0.02 J/m², in 3 of 34 films with an ending or moved ions that keep their phase. The largest gain was 0.09 J/m², or 8% of their mean surface energy.", "The records give the forms so found, but a film with no such start may have missed as much.", "In PBEsol, Quantum ESPRESSO's energies for each area differ from VASP's by 1.1% on average, in 82 of our bare films.", "On average over the 319 of our bare ZrO2 films that had both, one-shot HSE06 differs from self-consistent HSE06 by 0.2% in the energy for each area, +0.05 eV (+0.6%) in the ionisation energy and +0.12 eV (+2.4%) in the gap."], "doubts": ["Some of these results are doubtful; see the notes after them."], "thickness_at_the_crystal's_density_nm": 2.03, "r²SCAN+rVV10_phase": "Of the 80 bonds that its middle has as cut, it has broken 0, and it has made 0 new. As vectors they lie 0.09 Å from the crystal's, and have 94% of the differences between their lengths. The coordination there is 6.6. So it keeps its phase. It is only metastable, as another film that was found lies 0.53 eV a cell (33 meV per cation) lower in r²SCAN+rVV10, at the same lattice. Of the 80 bonds that that one's middle has as cut, it has broken 16, and it has made 0 new. As vectors they lie 0.64 Å from the crystal's, and have 135% of the differences between their lengths. The coordination there is 6.8. So it has left its phase, as it was cut. Of the compound's crystals that we calculated, each turned and strained to fit, the nearest to its middle is monoclinic (P2₁/c), with the atoms a root-mean-square 0.04 Å off, and the next is antipolar orthorhombic (Pbca), at 0.37 Å.", "energies": {"about": "The film's energy over that of its crystal and the gases, for the area of its two faces, so it's their mean. The cell takes up 8 HF and gives off 4 H2O, as free molecules at 0 K.", "surface_energy_J_per_m2": {"r²SCAN+rVV10": -1.323, "r²SCAN": -1.478, "PBEsol": -1.246, "LDA": -1.394, "one-shot HSE06": -1.374, "HSE06": -1.378}, "the_compound's_usual_phase": "monoclinic (P2₁/c)", "the_film's_energy_over_that_phase's_crystal_and_the_gases_meV_per_cation": {"r²SCAN+rVV10": -212.1, "r²SCAN": -225.3, "PBEsol": -178.5, "LDA": -232.9, "one-shot HSE06": -187.1, "HSE06": -189.0}, "its_own_crystal's_part_of_that_meV_per_cation": {"r²SCAN+rVV10": 60.9, "r²SCAN": 79.8, "PBEsol": 78.7, "LDA": 54.7, "one-shot HSE06": 96.6, "HSE06": 95.3}, "coverage": "7.56 × (O replaced by 2 F) per nm²", "energy_of_the_change_from_the_bare_film_eV": {"for": "each (O replaced by 2 F)", "r²SCAN+rVV10": -2.776, "r²SCAN": -2.684, "PBEsol": -2.465, "LDA": -2.869, "one-shot HSE06": -2.531, "HSE06": -2.534, "methods_agree_on_the_sign": "yes"}}, "r²SCAN+rVV10_stress": {"about": "The film's stress beyond its crystal's, as the mean of its two faces. It's positive where a face would shrink, and x is along the cell's first axis.", "surface_stress_N_per_m": {"xx": -0.36, "yy": -3.92, "xy": 0.01}}, "levels_eV": {"the_top's_vacuum_over_the_bottom's": {"r²SCAN+rVV10": 0.0, "r²SCAN": 0.0, "PBEsol": 0.01, "LDA": 0.0, "HSE06": 0.01}, "about_the_edges": "Against the vacuum beside each face. The film's own edges are its last filled and first empty levels, wherever in the film they lie. The crystal's edges are those of the bulk, placed by the mean potential at the middle layers' cations, so they leave out surface states and confinement.", "the_film's_own_edges": {"r²SCAN+rVV10": {"top": {"ionisation_energy": 7.95, "electron_affinity": 3.49}, "bottom": {"ionisation_energy": 7.95, "electron_affinity": 3.48}, "gap": 4.46}, "one-shot HSE06": {"top": {"ionisation_energy": 8.7, "electron_affinity": 2.99}, "bottom": {"ionisation_energy": 8.7, "electron_affinity": 2.99}, "gap": 5.71}, "HSE06": {"top": {"ionisation_energy": 8.73, "electron_affinity": 3.13}, "bottom": {"ionisation_energy": 8.73, "electron_affinity": 3.12}, "gap": 5.6}}, "the_crystal's_edges": {"r²SCAN+rVV10": {"top": {"ionisation_energy": 8.21, "electron_affinity": 3.63}, "bottom": {"ionisation_energy": 8.21, "electron_affinity": 3.63}, "gap": 4.58}, "one-shot HSE06": {"top": {"ionisation_energy": 8.93, "electron_affinity": 3.14}, "bottom": {"ionisation_energy": 8.93, "electron_affinity": 3.13}, "gap": 5.79}, "HSE06": {"top": {"ionisation_energy": 8.97, "electron_affinity": 3.28}, "bottom": {"ionisation_energy": 8.97, "electron_affinity": 3.27}, "gap": 5.7}}, "change_in_the_crystal's_ionisation_energy_from_the_bare_film_as_the_faces'_mean": {"r²SCAN+rVV10": 0.08, "one-shot HSE06": 0.08, "HSE06": 0.09, "methods_agree_on_the_sign": "yes"}}, "r²SCAN+rVV10_structure": {"about": "Coordinations are Hoppe's effective ones, with their weighted bond lengths. An anion's charge is Bader's, with its hydrogens'. A face's anions are those down to 1.2 Å under its outer layer of cations.", "space_group_within_0.05_A": "Pcc2", "its_cut_leaves_two_like_faces": true, "the_crystal": {"coordination": 6.7, "bond_A": 2.156, "bader_charge_e": 2.69, "anions": ["8 O on 4 cations at 2.23 Å, -1.34 e"]}, "layers_of_cations_from_the_top": {"coordination": [6.9, 6.5, 6.5, 6.7, 6.7, 6.5, 6.6, 6.9], "bond_A": [2.099, 2.136, 2.145, 2.159, 2.159, 2.144, 2.135, 2.099], "bader_charge_e": [2.78, 2.68, 2.68, 2.69, 2.69, 2.68, 2.68, 2.78]}, "spacings_between_them_A": [2.74, 2.491, 2.554, 2.542, 2.556, 2.489, 2.744], "their_changes_from_the_crystal's_percent": [7.8, -2.0, 0.5, 0.0, 0.5, -2.1, 7.9], "each_face's_anions_and_any_foreign_ones_inside": {"top": ["4 F on 2 cations at 2.12 Å, -0.75 e"], "bottom": ["4 F on 2 cations at 2.12 Å, -0.75 e"]}, "cell_A": [[5.084, 0.0, 0.0], [0.0, 5.204, 0.0], [0.0, 0.0, 34.5]], "fractional_positions": {"F": "0.1963 0.7930 0.7976; 0.3032 0.2929 0.7976; 0.6979 0.9075 0.7844; 0.8015 0.4076 0.7844; 0.7997 0.9108 0.2157; 0.6965 0.4109 0.2157; 0.1945 0.2969 0.2024; 0.3015 0.7970 0.2024", "Zr": "0.0335 0.0928 0.7625; 0.4657 0.5928 0.7625; 0.9765 0.4736 0.6831; 0.5224 0.9736 0.6831; 0.0085 0.9780 0.6109; 0.4899 0.4779 0.6109; 0.5022 0.9619 0.5369; 0.9958 0.4619 0.5369; 0.9953 0.9620 0.4632; 0.5022 0.4619 0.4632; 0.4888 0.9792 0.3891; 0.0084 0.4791 0.3891; 0.5219 0.4751 0.3170; 0.9749 0.9751 0.3170; 0.4641 0.0967 0.2375; 0.0323 0.5967 0.2375", "O": "0.2606 0.8690 0.7273; 0.2385 0.3691 0.7273; 0.7941 0.1593 0.7161; 0.7050 0.6594 0.7161; 0.2599 0.6824 0.6501; 0.2387 0.1824 0.6501; 0.7395 0.2634 0.6454; 0.7591 0.7633 0.6454; 0.2464 0.7666 0.5745; 0.2516 0.2666 0.5745; 0.7568 0.1604 0.5727; 0.7411 0.6604 0.5726; 0.7487 0.2609 0.5001; 0.7488 0.7608 0.5001; 0.2488 0.1599 0.5000; 0.2488 0.6599 0.5000; 0.7402 0.1604 0.4275; 0.7570 0.6605 0.4275; 0.2458 0.2672 0.4256; 0.2515 0.7672 0.4256; 0.7583 0.2643 0.3547; 0.7386 0.7643 0.3547; 0.2591 0.1842 0.3499; 0.2378 0.6843 0.3499; 0.7037 0.1615 0.2840; 0.7929 0.6615 0.2840; 0.2604 0.3735 0.2727; 0.2363 0.8735 0.2727"}}, "notes_on_the_results": {"doubts": ["Any faces with which it leaves its phase are passed over, so its faces needn't be those that it has at other thicknesses.", "The bare film that its change counts from is only metastable, 0.48 J/m² over one that has left the phase, in r²SCAN+rVV10.", "No barrier towards the lower film was calculated, so this one may only rest on a shoulder on the way there."]}, "run_times": ["a crystal's r²SCAN+rVV10 relaxation in VASP, with steps from PET-MAD, 10 runs (12 to 24 atoms): 274 to 1,537 s each on 16 vCPUs (AMD EPYC, Intel Xeon).", "a search of the faces with the learned potential PET-MAD, 5 runs (48 to 52 atoms): 149 to 532 s each on 16 vCPUs (AMD EPYC, Intel Xeon).", "a film's r²SCAN+rVV10 relaxation in VASP, with steps from PET-MAD, 11 runs (48 to 52 atoms): 539 to 2,160 s each on 16 vCPUs (AMD EPYC, Intel Xeon).", "relaxations with the learned potential PET-MAD, 6 runs (48 to 52 atoms): 38 to 167 s each on 8 vCPUs (AMD EPYC, Intel Xeon).", "a film's single points in VASP, in r²SCAN+rVV10, r²SCAN, PBEsol and the LDA, with Bader's charges by critic2, 2 runs (48 to 52 atoms): 765 to 940 s each on 16 vCPUs (AMD EPYC, Intel Xeon).", "a film's one-shot HSE06 single point in VASP, after one in r²SCAN+rVV10, 2 runs (48 to 52 atoms): 563 to 860 s each on 16 vCPUs (AMD EPYC).", "a film's HSE06 single point in VASP, after one in r²SCAN+rVV10, 2 runs (48 to 52 atoms): 3,646 to 4,609 s each on 32 vCPUs (AMD EPYC).", "a crystal's single points in VASP, in r²SCAN+rVV10, r²SCAN, PBEsol and the LDA, with Bader's charges by critic2 (12 atoms): 221 s on 8 vCPUs (AMD EPYC).", "a crystal's one-shot HSE06 single point in VASP, after one in r²SCAN+rVV10, 3 runs (12 atoms): 158 to 197 s each on 8 vCPUs (AMD EPYC).", "a crystal's HSE06 single point in VASP, after one in r²SCAN+rVV10 (12 atoms): 736 s on 16 vCPUs (AMD EPYC).", "a crystal's single points in VASP, in r²SCAN+rVV10, r²SCAN, PBEsol and the LDA, with Bader's charges by critic2, 2 runs (12 atoms): 155 to 179 s each on 16 vCPUs (AMD EPYC).", "a crystal's HSE06 single point in VASP, after one in r²SCAN+rVV10, 2 runs (12 atoms): 952 to 1,148 s each on 32 vCPUs (AMD EPYC).", "a molecule's r²SCAN+rVV10 relaxation in VASP, and its single points in the other functionals, 2 runs (2 to 3 atoms): 457 to 496 s each on 16 vCPUs (AMD EPYC).", "a crystal's r²SCAN+rVV10 relaxation in VASP, with steps from PET-MAD, 2 runs (12 atoms): 330 to 446 s each on 8 vCPUs (Intel Xeon)."]}